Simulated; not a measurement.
{"formula": "Ca3Ni3Cu", "space_group": "Cmcm", "property": "Bader charges", "method": {"name": "r²SCAN, with Bader's analysis of the density", "program": "our DFT code", "known_error": "In our tests on over 100 crystals, our DFT code's and VASP's mean charges of an element differed by 0.01 e in the median, and by about 0.3 e at most, in perchlorates, where our DFT code's match a calculation with all the electrons."}, "notes": ["Sites are numbered by element in the order of the structure's list, and are given only where an element's atoms differ by 0.05 e or more.", "A Bader charge is not an oxidation state: in a salt it's usually smaller, and in an alloy it also counts how the atoms share the space.", "Our own script averages the atoms' charges, and gives any maximum of the density on a bond between two like atoms of a non-metal or metalloid to those atoms.", "Electrons between the atoms, as in an electride, count as an atom's unless the density has a maximum there."], "structure": {"cell": {"a": 4.192, "b": 10.116, "c": 12.648}, "sites": [["Ca", "4c", 0, 0.0153, 0.25], ["Ca", "8f", 0, 0.2733, 0.6035], ["Ni", "4c", 0, 0.3287, 0.25], ["Ni", "8f", 0, 0.4372, 0.0842], ["Cu", "4a", 0, 0, 0]], "relaxed_in": "r²SCAN", "starting_structure": "a calculated one from the Alexandria database"}, "values": {"mean_charges_e": {"Ca": 1.27, "Ni": -1.05, "Cu": -0.65}, "charges_of_unlike_sites_e": {"Ni1": -1.35, "Ni2": -0.9}, "mean_basin_volumes_Å3": {"Ca": 14.8, "Ni": 22.9, "Cu": 21.1}}, "ground_state": {"method": "r²SCAN", "program": "our DFT code", "energy_above_hull_meV_per_atom": 25, "magnetic_order": "none"}, "run_times": {"this_property": ["Our DFT code, r²SCAN single point with Bader charges (14 atoms, 324 k-points): 26 s on 16 vCPUs (AMD EPYC)."]}}